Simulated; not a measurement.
{"formula": "NbRu3", "space_group": "Pm-3m", "property": "phonon-limited electrical resistivity", "method": {"name": "Harmonic phonons and their coupling to the electrons by linear response in r²SCAN, without spin–orbit coupling, and then the Boltzmann equation, whose result our own script scales to the converged plasma energy", "program": "dft", "known_error": "In our tests it gave 0.35 to 1.6 times the measured resistivities of 37 compounds, and typically 0.85 times."}, "notes": ["The mesh of phonons stands for a supercell 12 Å wide. The electrons' smearing of 0.4 eV, with which the phonons were calculated, can hide a weak charge-density wave.", "The wire is a square one, whose walls scatter every electron diffusely.", "In our tests on 20 superconductors, λ in r²SCAN was typically 1.5 times the value inferred from experiment."], "caution": "Some of these results are doubtful; see the notes after them.", "values": {"resistivity_300K_microohm_cm": 13, "resistivity_rise_300K_percent_per_K": 0.36, "resistivity_77K_microohm_cm": 2.0, "resistivity_of_8nm_wire_along_best_of_three_axes_300K_microohm_cm": 20, "current_weighted_mean_free_path_300K_nm": 4.9, "drude_lifetime_300K_fs": 5.7, "electronic_thermal_conductivity_by_wiedemann_franz_300K_W_per_m_K": 56, "plasma_energy_eV": 8.1, "root_mean_square_fermi_speed_1e6_m_per_s": 0.61, "states_of_both_spins_at_fermi_level_per_eV_per_atom": 0.99, "electron_phonon_coupling_lambda": 0.81, "transport_electron_phonon_coupling": 0.78, "phonon_energy_below_which_half_of_the_transport_coupling_lies_meV": 17}, "structure": {"cell": {"a": 3.872}, "sites": [["Nb", "1a", 0, 0, 0], ["Ru", "3c", 0, 0.5, 0.5]], "relaxed_in": "r²SCAN", "starting_structure": "a calculated one from the Materials Project"}, "ground_state": {"method": "r²SCAN", "program": "dft", "energy_above_hull_meV_per_atom": 25, "magnetic_order": "none"}, "notes_on_the_results": {"notes": ["In μΩ cm, the resistivity is 1207 times the transport coupling, λ_tr, over the square of the plasma energy in eV, times 0.96 for how fully 300 K excites the phonons, and times 0.95 for the rest: the current favours the states that scatter least, and the bands change within kT of the Fermi level. The rise with temperature and the value at 77 K are by Ziman's formula, which at 77 K lay 10 to 80% above the full Boltzmann equation in our tests.", "The mean free path isn't scaled to the converged plasma energy, and its convergence with the mesh for the Fermi surface wasn't checked. With an eighth of the points on the mesh for the Fermi surface, the resistivity comes out 2% lower, and the wire's differs by 2%. The full mesh's density of states is within 3% of the converged one. The phonons' own mesh wasn't refined. The phonons were calculated directly at none of the wavevectors that would double the primitive cell, so an instability there could be missed."]}, "run_times": {"this_property": ["r²SCAN single point (4 atoms, 256 k-points): 2 s on 4 vCPUs (Intel Xeon).", "r²SCAN relaxation, 2 runs (4 atoms): 9 s (686 k-points, 4 steps) and 11 s (3,456 k-points, 2 steps) on 4 vCPUs.", "r²SCAN DFPT electron–phonon coupling with its ground state, Boltzmann resistivity and Eliashberg equations (4 atoms, 9×9×9 k-mesh, 3×3×3 q-mesh, 26×26×26 fine k- and q-mesh): 12 min on 16 vCPUs (AMD EPYC).", "Together these used 3.3 vCPU-hours."]}}